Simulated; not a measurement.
{"material": "Pt(111) on YAlO₃(001) (orthorhombic perovskite structure)", "family": "metal films on oxides and halides", "design": {"metal": "Pt(111)", "substrate": "YAlO3(001)"}, "interface": "Pt(111) on YAlO₃(001) (orthorhombic perovskite structure)", "metal_structure": "fcc", "model": "A clean film on a clean face, at 0 K. It is strained to a common cell with at least six of its atoms to a layer, and never to a smaller one or a multiple of that, even where the two lattices match, so it usually meets the face at many different sites. The work of adhesion is the work to part them, or twice the metal's surface energy if that is less. The contact angle follows from it by the Young–Dupré equation.", "method": "r²SCAN+rVV10 with PAW at 450 eV, in the DFT code. The learned potential PET-MAD searched for the face's reconstruction and the film's placing, and DFT relaxed the lowest that it found, with the ceramic's lower half held and the film's outer layers rigid. There is no dipole correction. Each material's crystal and surface energy, and an insulator's band edges, were calculated once beforehand, and aren't among this design's timed runs.", "check_against_measurements": {"summary": "The work of adhesion was compared with published wetting, mostly read at second hand (Harding 1970, Ogino 1973, Li 1992, Gladkikh 2015, and others). Nearly all is of liquid drops, whose works were divided by 0.78, the median ratio of the liquids' measured tensions to the calculated surface energies. On 46 pairs, changes were 0.73 J/m² off, against 0.84 for predicting none, but changes of substrate alone were no better than predicting none, and Fe, Co and Ni on silica came out about 1 J/m² too low. So the least change is supported only for a change of metal. A single contact angle, fitted to all pairs, does better, at 0.60. Pairs that reacted in the laboratory were left out, though some are allowed here, such as Ti on MgO. The angle was not scored, and the height and the barrier are unchecked. Three pairs that were found later, on Y₂O₃ and BaTiO₃, were missed by 0.4 to 0.6 J/m², and leave those figures nearly as they are. Only 16 of the listed crystals were compared, so the rest are unchecked, as are films of Sb, Bi and compounds.", "properties": {"work of adhesion": {"bar": "missed, with an error in a change of 0.73 J/m² where at most 0.45 was allowed, and 73% of signs right where 80% were needed", "least_change_taken_as_resolved": "0.8 J/m²"}}, "failed": {"a work of adhesion's change between two substrates": "an error in a change of 0.68 J/m², against a bar of 0.45 and 0.60 for predicting no change"}}, "work_of_adhesion_J_per_m2": 1.54, "work_to_part_J_per_m2": 1.54, "work_to_part_before_sides_relax_J_per_m2": 2.14, "work_to_part_by_PET_MAD_J_per_m2": 1.06, "given_back_as_sides_relax_J_per_m2": {"film": 0.21, "ceramic": 0.38}, "contact_angle_degrees": 105, "metal_surface_energy_J_per_m2": 2.1, "ceramic_surface_energy_mean_of_both_faces_J_per_m2": 2.05, "first_layer_above_highest_ceramic_atom_angstrom": 1.95, "first_layer_to_nearest_ceramic_atom": {"Pt–O": {"least_angstrom": 2.06, "mean_angstrom": 2.62, "film_atoms": 12, "film_atoms_near_the_least": 6, "near_means_within_angstrom": 0.35}, "Pt–Y": {"least_angstrom": 2.83, "mean_angstrom": 3.24, "film_atoms": 12, "film_atoms_near_the_least": 4, "near_means_within_angstrom": 0.35}, "Pt–Al": {"least_angstrom": 2.83, "mean_angstrom": 3.4, "film_atoms": 12, "film_atoms_near_the_least": 2, "near_means_within_angstrom": 0.35}}, "in_the_top_angstrom_of_a_cell_of_the_bare_face": "3 O, 2 Y and 2 Al", "area_angstrom2": 78.2, "film_principal_strains": [0.0208, -0.0435], "angle_as_laid_between_film_shortest_in_plane_bond_and_face_shortest_repeat_degrees": 0.0, "k_mesh": [5, 2, 1], "electron_barrier_with_HSE06_edges_eV": 4.16, "ceramic_HSE06_gap_on_its_mesh_eV": 7.38, "barrier_range_over_the_middle_atoms_eV": 0.54, "barrier_definition": "The bulk's HSE06 conduction edge, lined up on the electrostatic potential at the slab's middle atoms, less the slab's r²SCAN+rVV10 Fermi level. The range is the span of those atoms' line-ups. That span is between single sites of a thin, relaxed slab, and isn't the mean's error. In 173 test designs the innermost atoms alone moved the mean by at most about 0.25 eV.", "bulk_HSE06_and_r2SCAN_edges_seconds_on_16_CPUs": 37, "crystals": ["YAlO₃ is indexed in Pnma, with a = 5.310 Å, b = 7.362 Å, c = 5.168 Å, as DFT relaxed it. It started from the Materials Project's entry mp-3792, which PET-MAD relaxed first."], "structure_relaxed_by_PET_MAD": {"cell_angstrom": [[5.31, 0.0, 0.0], [0.0, 14.724, 0.0], [0.0, 0.0, 29.534]], "elements": ["O", "O", "O", "O", "O", "O", "Y", "Y", "Al", "Al", "Al", "Al", "Y", "Y", "O", "O", "O", "O", "O", "O", "O", "O", "O", "O", "O", "O", "Y", "Y", "Al", "Al", "Al", "Al", "Y", "Y", "O", "O", "O", "O", "O", "O", "O", "O", "O", "O", "O", "O", "Y", "Y", "Al", "Al", "Al", "Al", "Y", "Y", "O", "O", "O", "O", "O", "O", "O", "O", "O", "O", "O", "O", "Y", "Y", "Al", "Al", "Al", "Al", "Y", "Y", "O", "O", "O", "O", "O", "O", "Pt", "Pt", "Pt", "Pt", "Pt", "Pt", "Pt", "Pt", "Pt", "Pt", "Pt", "Pt", "Pt", "Pt", "Pt", "Pt", "Pt", "Pt", "Pt", "Pt", "Pt", "Pt", "Pt", "Pt", "Pt", "Pt", "Pt", "Pt", "Pt", "Pt", "Pt", "Pt", "Pt", "Pt", "Pt", "Pt", "Pt", "Pt", "Pt", "Pt", "Pt", "Pt", "Pt", "Pt", "Pt", "Pt", "Pt", "Pt"], "positions_angstrom": [[4.372, 0.128, 5.5], [4.372, 7.49, 5.5], [4.372, 3.552, 5.5], [4.372, 10.914, 5.5], [2.663, 5.521, 6.019], [2.663, 12.883, 6.019], [0.112, 1.84, 6.329], [0.112, 9.202, 6.329], [2.821, 14.673, 6.464], [2.821, 7.311, 6.464], [2.821, 3.731, 6.464], [2.821, 11.093, 6.464], [5.104, 5.521, 6.278], [5.104, 12.883, 6.278], [2.458, 1.84, 6.543], [2.458, 9.202, 6.543], [1.14, 3.955, 7.418], [1.14, 11.317, 7.418], [1.14, 7.088, 7.418], [1.14, 14.45, 7.418], [3.743, 7.078, 8.01], [3.743, 14.44, 8.01], [3.744, 3.965, 8.01], [3.744, 11.327, 8.01], [5.176, 1.84, 8.546], [5.176, 9.202, 8.546], [2.369, 5.521, 8.914], [2.369, 12.883, 8.914], [0.015, 14.723, 8.976], [0.015, 7.361, 8.976], [0.015, 3.682, 8.976], [0.015, 11.044, 8.976], [2.898, 1.84, 9.026], [2.898, 9.202, 9.026], [0.138, 5.521, 9.398], [0.138, 12.884, 9.398], [1.557, 3.358, 10.051], [1.557, 10.72, 10.051], [1.557, 0.323, 10.051], [1.557, 7.685, 10.051], [4.214, 0.318, 10.547], [4.214, 7.692, 10.534], [4.214, 3.351, 10.535], [4.214, 10.725, 10.546], [2.8, 5.521, 11.161], [2.784, 12.884, 11.15], [0.271, 1.852, 11.519], [0.271, 9.193, 11.515], [2.636, 14.716, 11.6], [2.664, 7.36, 11.597], [2.664, 3.682, 11.6], [2.636, 11.053, 11.598], [5.046, 5.521, 11.655], [5.01, 12.886, 11.606], [2.534, 1.834, 12.019], [2.533, 9.21, 12.015], [1.082, 3.946, 12.579], [1.028, 11.321, 12.544], [1.084, 7.094, 12.576], [1.03, 14.446, 12.545], [3.76, 7.059, 13.189], [3.678, 14.419, 13.227], [3.76, 3.988, 13.191], [3.674, 11.347, 13.226], [5.106, 1.84, 13.808], [5.106, 9.206, 13.8], [2.474, 5.528, 14.334], [2.419, 12.883, 14.472], [0.031, 14.689, 14.044], [0.084, 7.344, 14.11], [0.081, 3.706, 14.116], [0.026, 11.079, 14.04], [2.88, 1.82, 14.236], [2.88, 9.226, 14.232], [0.148, 5.525, 14.489], [0.05, 12.883, 14.5], [1.678, 3.451, 15.039], [1.487, 10.788, 15.063], [1.496, 0.251, 15.067], [1.676, 7.598, 15.036], [-0.604, 3.118, 16.965], [2.058, 3.189, 17.079], [0.692, 5.579, 17.217], [-0.592, 7.982, 16.979], [3.389, 5.56, 17.105], [2.071, 8.0, 17.067], [0.928, 10.544, 17.069], [-0.402, 12.951, 17.095], [3.6, 10.475, 17.038], [2.272, 12.898, 17.286], [0.916, 0.658, 17.058], [3.585, 0.612, 17.043], [-0.407, 1.321, 19.355], [2.235, 1.335, 19.435], [0.815, 3.752, 19.467], [-0.539, 6.238, 19.508], [3.471, 3.762, 19.408], [2.121, 6.222, 19.49], [0.809, 8.673, 19.417], [-0.416, 11.101, 19.413], [3.455, 8.666, 19.369], [2.233, 11.106, 19.495], [0.914, 13.591, 19.518], [3.596, 13.606, 19.498], [-0.454, -0.4, 21.768], [2.201, -0.4, 21.768], [0.874, 2.054, 21.768], [-0.454, 4.508, 21.768], [3.529, 2.054, 21.768], [2.201, 4.508, 21.768], [0.874, 6.962, 21.768], [-0.454, 9.416, 21.768], [3.529, 6.962, 21.768], [2.201, 9.416, 21.768], [0.874, 11.87, 21.768], [3.529, 11.87, 21.768], [-0.454, 2.872, 24.034], [2.201, 2.872, 24.034], [0.874, 5.326, 24.034], [-0.454, 7.78, 24.034], [3.529, 5.326, 24.034], [2.201, 7.78, 24.034], [0.874, 10.234, 24.034], [-0.454, 12.688, 24.034], [3.529, 10.234, 24.034], [2.201, 12.688, 24.034], [0.874, 0.418, 24.034], [3.529, 0.418, 24.034]]}, "structure_relaxed_by_DFT": {"cell_angstrom": [[5.31, 0.0, 0.0], [0.0, 14.724, 0.0], [0.0, 0.0, 29.534]], "elements": ["O", "O", "O", "O", "O", "O", "Y", "Y", "Al", "Al", "Al", "Al", "Y", "Y", "O", "O", "O", "O", "O", "O", "O", "O", "O", "O", "O", "O", "Y", "Y", "Al", "Al", "Al", "Al", "Y", "Y", "O", "O", "O", "O", "O", "O", "O", "O", "O", "O", "O", "O", "Y", "Y", "Al", "Al", "Al", "Al", "Y", "Y", "O", "O", "O", "O", "O", "O", "O", "O", "O", "O", "O", "O", "Y", "Y", "Al", "Al", "Al", "Al", "Y", "Y", "O", "O", "O", "O", "O", "O", "Pt", "Pt", "Pt", "Pt", "Pt", "Pt", "Pt", "Pt", "Pt", "Pt", "Pt", "Pt", "Pt", "Pt", "Pt", "Pt", "Pt", "Pt", "Pt", "Pt", "Pt", "Pt", "Pt", "Pt", "Pt", "Pt", "Pt", "Pt", "Pt", "Pt", "Pt", "Pt", "Pt", "Pt", "Pt", "Pt", "Pt", "Pt", "Pt", "Pt", "Pt", "Pt", "Pt", "Pt", "Pt", "Pt", "Pt", "Pt"], "positions_angstrom": [[4.372, 0.128, 5.5], [4.372, 7.49, 5.5], [4.372, 3.552, 5.5], [4.372, 10.914, 5.5], [2.663, 5.521, 6.019], [2.663, 12.883, 6.019], [0.112, 1.84, 6.329], [0.112, 9.202, 6.329], [2.821, 14.673, 6.464], [2.821, 7.311, 6.464], [2.821, 3.731, 6.464], [2.821, 11.093, 6.464], [5.104, 5.521, 6.278], [5.104, 12.883, 6.278], [2.458, 1.84, 6.543], [2.458, 9.202, 6.543], [1.14, 3.955, 7.418], [1.14, 11.317, 7.418], [1.14, 7.088, 7.418], [1.14, 14.45, 7.418], [3.743, 7.078, 8.01], [3.743, 14.44, 8.01], [3.744, 3.965, 8.01], [3.744, 11.327, 8.01], [5.176, 1.84, 8.546], [5.176, 9.202, 8.546], [2.369, 5.521, 8.914], [2.369, 12.883, 8.914], [0.015, 14.723, 8.976], [0.015, 7.361, 8.976], [0.015, 3.682, 8.976], [0.015, 11.044, 8.976], [2.898, 1.84, 9.026], [2.898, 9.202, 9.026], [0.138, 5.521, 9.398], [0.138, 12.884, 9.398], [1.557, 3.358, 10.051], [1.557, 10.72, 10.051], [1.557, 0.323, 10.051], [1.557, 7.685, 10.051], [4.216, 0.319, 10.541], [4.215, 7.691, 10.53], [4.215, 3.352, 10.528], [4.215, 10.722, 10.542], [2.797, 5.521, 11.149], [2.781, 12.883, 11.136], [0.273, 1.853, 11.506], [0.274, 9.189, 11.507], [2.636, 14.714, 11.593], [2.666, 7.357, 11.601], [2.666, 3.684, 11.599], [2.639, 11.051, 11.593], [5.046, 5.521, 11.621], [5.005, 12.886, 11.58], [2.526, 1.836, 12.017], [2.526, 9.205, 12.022], [1.094, 3.999, 12.596], [1.047, 11.375, 12.556], [1.092, 7.042, 12.596], [1.047, 14.391, 12.565], [3.796, 7.032, 13.163], [3.695, 14.404, 13.184], [3.795, 4.008, 13.16], [3.696, 11.359, 13.19], [5.121, 1.823, 13.745], [5.122, 9.218, 13.756], [2.465, 5.516, 14.257], [2.393, 12.887, 14.364], [0.013, 14.695, 14.043], [0.08, 7.367, 14.131], [0.079, 3.668, 14.128], [0.025, 11.073, 14.03], [2.91, 1.799, 14.25], [2.91, 9.235, 14.256], [0.167, 5.513, 14.643], [-0.005, 12.88, 14.596], [1.699, 3.432, 14.977], [1.508, 10.805, 15.007], [1.5, 0.244, 15.012], [1.703, 7.598, 14.975], [-0.771, 3.076, 16.77], [1.903, 3.128, 17.003], [0.484, 5.491, 16.908], [-0.756, 7.906, 16.782], [3.215, 5.492, 17.053], [1.899, 7.856, 17.014], [1.077, 10.41, 17.004], [-0.234, 12.817, 16.934], [3.732, 10.444, 16.952], [2.428, 12.86, 17.193], [1.124, 0.553, 17.027], [3.796, 0.506, 16.881], [-0.394, 1.595, 19.226], [2.257, 1.588, 19.276], [0.816, 4.041, 19.3], [-0.518, 6.473, 19.293], [3.493, 3.995, 19.339], [2.128, 6.476, 19.364], [0.83, 8.93, 19.265], [-0.385, 11.414, 19.313], [3.505, 8.89, 19.272], [2.279, 11.31, 19.381], [0.962, 13.84, 19.35], [3.636, 13.883, 19.369], [-0.431, 0.003, 21.614], [2.224, 0.003, 21.614], [0.896, 2.457, 21.614], [-0.431, 4.911, 21.614], [3.551, 2.457, 21.614], [2.224, 4.911, 21.614], [0.896, 7.365, 21.614], [-0.431, 9.819, 21.614], [3.551, 7.365, 21.614], [2.224, 9.819, 21.614], [0.896, 12.273, 21.614], [3.551, 12.273, 21.614], [-0.432, 3.275, 23.88], [2.224, 3.275, 23.88], [0.896, 5.729, 23.88], [-0.432, 8.183, 23.88], [3.551, 5.729, 23.88], [2.224, 8.183, 23.88], [0.896, 10.637, 23.88], [-0.432, 13.091, 23.88], [3.551, 10.637, 23.88], [2.224, 13.091, 23.88], [0.896, 0.821, 23.88], [3.551, 0.821, 23.88]]}, "run_times": ["search of a film's placings with PET-MAD (128 atoms): 91 s on 16 vCPUs (AMD EPYC).", "r²SCAN+rVV10 relaxation of a slab, 5 runs (48 to 128 atoms): 52 to 947 s each on 16 vCPUs (AMD EPYC).", "r²SCAN+rVV10 levels of a slab (128 atoms): 106 s on 16 vCPUs (AMD EPYC)."]}